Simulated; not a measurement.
{"formula": "MnCoNi2", "space_group": "P4/mmm", "property": "optical response and colour of a metal", "method": {"name": "r²SCAN", "program": "dft", "known_error": "In our tests on 21 metals, its reflectance near 633 nm missed the measured one by 4 percentage points in the median, but by 19 to 28 in copper, TiN and AuAl₂, and in an earlier test by 38 in VN."}, "notes": ["The spectrum is that of independent particles, without local fields or spin–orbit coupling. The free electrons' damping isn't calculated, but taken as 0.1 eV. The transitions between bands are smeared by 0.1 eV, and their lifetimes, which would smooth peaks and dips, are left out.", "A reflectance is a flat surface's at normal incidence, and the colour is that of its mirror reflection in daylight. They and ε are means over polarisations. The film is free-standing and has that mean ε, and the sunlight is AM1.5G. The sphere is far smaller than the wavelength, and a value for a range is a mean over photon energy. The dip is the lowest clear local minimum from 390 to 750 nm, and its place is only rough.", "These are the figures of the magnetic order that is given, and can change much with that order. The plasma energy and colour can be far off if the moments are false.", "The lowest plasmon is taken as the first energy at which ε₁ rises through zero with an ε₂ under 2, or under 5 if that zero is sharp. The strongest peak of energy loss can lie far higher.", "The remaining notes are on the crystal's structure and ground state.", "r²SCAN puts the magnetic metals Cr, Fe and Co too low in energy beside many of their compounds, so one that has been made can seem unstable, most of all where that element is among its competing phases.", "r²SCAN can give a metal moments that are too large, or that the real one lacks, and can choose the wrong order."], "values": {"unscreened_plasma_energy_of_free_electrons_eV": 6.29, "least_unscreened_plasma_energy_over_polarisations_eV": 6.21, "polarisation_of_plasmon_and_onset": "none, as they are those of the mean ε", "lowest_plasmon_eV": 7.69, "interband_onset_eV": null, "reflectance_percent": {"450 nm": 59, "550 nm": 60, "633 nm": 50, "650 nm": 51}, "permittivity_at_633_nm": {"ε1": 3.7, "ε2": 19}, "dip_in_reflectance": {"wavelength_nm": 630, "reflectance_percent": 50}, "interband_ε2": {"0.5 eV": 18, "0.75 eV": 22, "1 eV": 23, "1.25 eV": 24, "1.5 eV": 21, "2 eV": 19, "3 eV": 15, "5 eV": 6.2}, "colour_CIELAB": {"L*": 81, "a*": -6, "b*": -2, "C*": 6}, "sunlight_absorbed_by_an_opaque_piece_percent": 38, "daylight_through_a_10_nm_film_percent": 17, "width_of_hyperbolic_range_eV": 0.0, "absorption_of_a_small_sphere_in_water_um2_per_um3": {"400 to 700 nm": 13, "700 to 1350 nm": 5.9}, "mean_interband_ε2_from_800_to_2500_nm": 22}, "structure": {"cell": {"a": 3.628, "c": 3.469}, "sites": [["Mn", "1a", 0, 0, 0], ["Co", "1c", 0.5, 0.5, 0], ["Ni", "2e", 0, 0.5, 0.5]], "relaxed_in": "r²SCAN", "starting_structure": "a calculated one from the Alexandria database"}, "ground_state": {"method": "r²SCAN", "program": "dft", "energy_above_hull_meV_per_atom": 51, "magnetic_order": "ferromagnetic"}, "notes_on_the_results": {"notes": ["The free electrons' plasma energy is 6.29 eV (6.2 across c and 6.5 along c). The mean ε₁ first rises through zero at 1.84 eV, but with an ε₂ of 19 that is too damped to count as a plasmon. The lowest zero that is sharp, or has little loss, is the plasmon at 7.69 eV. By axis, the lowest plasmons are: 7.72 eV (a zero at 1.70 eV is too damped) across c and 7.64 eV (a zero at 1.95 eV is too damped) along c.", "Up to 8 eV, the mean ε₂ of the transitions between bands has local peaks of 24 at 1.3 eV and 28 at 2.2 eV. It is already over 1 at 0.3 eV, the lowest energy that is looked at, so no onset is given. A clear window, in which it stays under 1 just above the plasmon, is looked for only where the plasmon lies under 5 eV.", "At 633 nm, depending on the polarisation, it reflects 50% across c and 52% along c, a contrast of 2 points.", "Between 0.5 and 5 eV, a small sphere of it in water absorbs with its most prominent peak at 1.90 eV, where its cross-section for each volume is 10 μm² per μm³ and ε is −2.0 + 18i for the polarisation that absorbs most. By 5 eV that cross-section has risen further, to 86. The sphere's plasmon needs ε₁ near −3.5 and a small ε₂.", "From 1.70 eV to 1.95 eV, ε₁ is negative for one polarisation and positive for another, and that is the widest of several such stretches. But to count as hyperbolic it has to be larger in size than ε₂ in both, and no such range is 0.05 eV wide. Within that stretch it comes nearest at 1.88 eV, where ε is 2.9 + 19i across c and −2.7 + 19i along c."]}, "run_times": {"this_property": ["r²SCAN single point with independent-particle optics (4 atoms, 4,394 k-points, 76 bands, k·p interpolation between the k-points, spin-polarised): 2.9 min on 4 vCPUs (AMD EPYC)."]}}